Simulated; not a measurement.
{"formula": "SiO2", "space_group": "C2/c", "property": "Bader charges", "method": {"name": "r²SCAN, with Bader's analysis of the density", "program": "our DFT code", "known_error": "In our tests on over 100 crystals, our DFT code's and VASP's mean charges of an element differed by 0.01 e in the median, and by about 0.3 e at most, in perchlorates, where our DFT code's match a calculation with all the electrons."}, "notes": ["A Bader charge is not an oxidation state: in a salt it's usually smaller, and in an alloy it also counts how the atoms share the space.", "Our own script averages the atoms' charges, and gives any maximum of the density on a bond between two like atoms of a non-metal or metalloid to those atoms.", "The remaining notes are on the crystal's structure and ground state.", "The measured crystal that matches it was made under high pressure, and may be only metastable at normal pressure.", "A real form can lie above another if it is made at high pressure or temperature. DFT can also misrank two forms, as r²SCAN puts rutile above anatase, and hcp Co above bcc.", "The gap in r²SCAN is typically 20 to 30% too narrow, by our tests."], "caution": "The crystal's structure or ground state is in some doubt; see the notes after the results.", "structure": {"cell": {"a": 7.148, "b": 12.396, "c": 7.134, "beta": 119.56}, "sites": [["Si", "8f", 0.1822, 0.1415, 0.0725], ["Si", "8f", 0.216, 0.4081, 0.4588], ["O", "4c", 0.25, 0.25, 0], ["O", "4e", 0, 0.3659, 0.25], ["O", "8f", 0.0759, 0.1261, 0.5606], ["O", "8f", 0.209, 0.4617, 0.977], ["O", "8f", 0.2343, 0.3536, 0.6721]], "relaxed_in": "r²SCAN", "starting_structure": "a measured one from the Crystallography Open Database"}, "values": {"mean_charges_e": {"Si": 3.37, "O": -1.68}, "mean_basin_volumes_Å3": {"Si": 2.7, "O": 15.8}}, "ground_state": {"method": "r²SCAN", "program": "our DFT code", "energy_above_hull_meV_per_atom": 14, "magnetic_order": "none"}, "notes_on_the_results": {"notes": ["The remaining notes are on the crystal's structure and ground state.", "The crystal lies 14 meV per atom above another structure of this formula, a measured one (COD 9005017) in space group P3_221."]}, "run_times": {"this_property": ["Our DFT code, r²SCAN single point with Bader charges (24 atoms, 135 k-points): 11 s on 16 vCPUs (AMD EPYC)."]}}